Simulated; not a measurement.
{"formula": "YbFe2O4", "space_group": "R-3m", "property": "relaxed structure and ground state", "method": {"name": "LDA", "program": "dft", "in_general": "The crystal is relaxed with density functional theory in a plane-wave PAW code, using LDA, the local density approximation, with spin. DFT starts from a learned potential's guess (PET-MAD or PET-OMat) where that lies near the starting structure, and from the starting structure too where the guess goes far. A few collinear magnetic orders are tried wherever a moment survives, and the relaxation keeps the starting symmetry unless such an order lowers it. All this is at 0 K, for perfectly ordered crystals, without zero-point energy, spin–orbit coupling, a Hubbard U or long-range dispersion forces.", "caveats": ["The ground state's runs didn't search the filling of the open d or f shell, so a state of lower energy, perhaps with a gap, may have been missed.", "Its PAW files were made for PBE, and in tests two programs' LDA formation energies typically differed by 0.01 eV per atom, and by 0.02 in oxides."]}, "caution": "Some of these results are doubtful; see the notes after them.", "structure": {"cell": {"a": 3.372, "c": 24.286}, "sites": [["Yb", "3a", 0, 0, 0], ["Fe", "6c", 0, 0, 0.2135], ["O", "6c", 0, 0, 0.1294], ["O", "6c", 0, 0, 0.2889]], "relaxed_in": "LDA", "starting_structure": "a measured one from the Crystallography Open Database", "before_relaxation": {"space_group": "R-3m", "cell": {"a": 3.455, "c": 25.054}, "sites": [["Yb", "3a", 0, 0, 0], ["Fe", "6c", 0, 0, 0.215], ["O", "6c", 0, 0, 0.1292], ["O", "6c", 0, 0, 0.2925]]}}, "values": {"volume_Å3_per_atom": 11.39, "density_g_per_cm3": 7.26, "formation_energy_eV_per_atom": -2.027, "band_gap_eV": 0.0, "magnetic_order": "ferrimagnetic", "net_spin_moment_μB_per_formula_unit": 0.19, "largest_atomic_spin_moment_μB": 2.99}, "measured": ["Measured at an unlisted temperature: a = 3.455 Å and c = 25.054 Å (Kato et al., Zeitschrift für Kristallographie, 1975; COD 9008251). The relaxed volume is 7.7% smaller. In the measured cell, the relaxed fractional coordinates put every atom within 0.09 Å of its measured place."], "notes_on_the_results": {"notes": ["Relaxed YbFe₂O₄: space group R-3m, 7 atoms in the primitive cell, 11.39 Å³ per atom, 7.26 g/cm³", "Neighbours: Yb has 6 O at 2.23 Å [YbO₆ octahedron, angles 82 to 98°]. Fe has 5 O (1 at 1.83, 3 at 1.96 and 1 at 2.04 Å) [FeO₅ trigonal bipyramid]. O1 has 4 Fe (3 at 1.96 and 1 at 2.04 Å). O2 has 1 Fe at 1.83 Å and 3 Yb at 2.23 Å. The shortest Fe–Fe distance is 2.99 Å, Yb–Yb 3.37 Å and Yb–Fe 3.50 Å.", "Formation energy: −2.027 eV per atom, from fcc Yb (space group Fm-3m), hcp Fe (space group P6_3/mmc; LDA puts this form 160 meV per atom lower than bcc Fe) and O₂ molecules.", "Magnetism: ferrimagnetic, with a net moment of 0.19 μB per formula unit (μ₀M = 0.027 T). Spins are opposed in 1/3 of the Fe–Fe pairs at 2.99 Å and in 2/3 at 3.37 Å. The moments within atomic spheres, whose radii are about 0.4 of each atom's shortest bond and so grow with it, are Yb 0.21, Fe ±2.97, O1 ±0.09, O2 ±0.14 μB.", "This is the lowest state found from 29 collinear starts. On one structure close to the final one, rougher runs with fewer k-points give the states these energies in meV per Fe, by the share of Fe–Fe pairs that are opposed: this order (1/3 at 2.99 Å and 1/3 at 6.14 Å), −139; 1/3 at 2.99 Å and 2/3 at 6.14 Å, −132; 2/3 at 2.99 Å and 1/3 at 6.14 Å, −123; none at 2.99 Å and all at 6.14 Å, −1.7; parallel, 0; all at 2.99 Å and all at 6.14 Å, +31. With each relaxed and with the full k-points, this state lies 83 meV per Fe below parallel spins. The list leaves out further states, from +33 up.", "This order strains the crystal by up to 0.7% and shifts atoms by up to 0.05 Å, which is averaged out in the structure above. Before that averaging, Fe has 5 O at 1.83 to 2.04 Å.", "Band gap (LDA): none, as the valence and conduction bands overlap, by at least 0.10 eV. The density of states at the Fermi level, averaged over about 0.1 eV, is 0.95 per eV per atom. Its spin polarisation is 25%, in favour of the minority spin. But LDA puts ytterbium's filled 4f states too high, which often closes a gap, and makes what is said of the two spins unreliable. The electrons here nearly fill whole bands, so the real crystal may well be a semiconductor."], "on_the_method": {"caveats": ["The density of states at the Fermi level, averaged over about 0.1 eV, is 0.95 per eV per atom. Its spin polarisation is 25%, in favour of the minority spin. But LDA puts ytterbium's filled 4f states too high, which often closes a gap, and makes what is said of the two spins unreliable."]}}, "run_times": {"this_calculation": ["LDA single point, 36 runs: from 3 s (7 atoms, 338 k-points, light settings) to 3.0 min (14 atoms, 196 k-points, spin-polarised, light settings) on 4 vCPUs, summing to 28 min.", "LDA single point, 8 runs (spin-polarised): from 31 s (28 atoms, 128 k-points, light settings) to 17 min (14 atoms, 630 k-points) on 16 vCPUs (AMD EPYC), summing to 24 min.", "LDA single point, 2 runs (spin-polarised): 4.5 min (14 atoms, 800 k-points) and 5.9 min (28 atoms, 400 k-points) on 32 vCPUs (AMD EPYC).", "LDA relaxation, 6 runs (spin-polarised): from 42 s (7 atoms, 578 k-points, 9 steps) to 6.5 min (28 atoms, 144 k-points, 20 steps) on 16 vCPUs, summing to 22 min.", "LDA relaxation (7 atoms, 578 k-points, spin-polarised, 2 steps): 38 s on 4 vCPUs (AMD EPYC).", "LDA single point, with its SCF unconverged (28 atoms, 400 k-points, spin-polarised): 3.7 min on 16 vCPUs (AMD EPYC).", "LDA single point with band energies (14 atoms, 800 k-points, bands at 362 k-points, spin-polarised): 4.4 min on 32 vCPUs (AMD EPYC).", "Together these used 23 vCPU-hours."]}}